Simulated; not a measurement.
{"formula": "Hg2NpO4", "space_group": "P-1", "property": "lattice thermal conductivity", "of": {"temperature_K": 300}, "method": {"name": "the phonons' Boltzmann equation with three-phonon, four-phonon and isotope scattering but none by spins, and wave-like tunnelling between branches, on forces from r²SCAN+rVV10", "program": "The DFT code, phono3py 4.13 and FourPhonon 1.3, with our own scripts for the force constants", "known_error": "In our test of r²SCAN+rVV10 near 300 K on 14 crystals of layers or chains, and none of molecules, it was typically a factor of 1.4 from the measured value, and mostly too high. None of those was a metal or a magnet, or held hydrogen."}, "notes": ["The crystal is taken as perfectly ordered, and any mixing of its elements on one kind of site, as in a solid solution, would usually lower the conductivity, and greatly if their masses differ widely.", "The conductivity is a mean over directions, for the perfect lattice as it is at 0 K, whether or not that survives to this temperature.", "The force constants were fitted to the forces in 100 randomly displaced supercells, with Born charges found by perturbation theory with PBEsol+U, on the crystal as relaxed in that, with a U of 4 eV on Np.", "Across weak bonds the value is the least sure: in three layered crystals, other random supercells moved it by 11 to 24%, and the ratio of the best direction to the worst by up to 37%.", "The forces are those of the antiferromagnetic state that was calculated, at 0 K. Heat that the spins carry is left out, and so is their scattering of phonons. That scattering would lower the lattice's part, above all where the spins are disordered. In our test at 300 K, MnF₂, MnO and MnTe, and NiO and Fe₂O₃ with a U, came out at 0.7 to 1.4 times their measured conductivities, but Cr₂O₃ at 3.4 times.", "The strongest bonds set the cubic forces' share, which says little of a loosely held atom.", "The carriers' medians are weighted by the heat that each mode carries, and that of the free path needn't be the product of the other two. These medians follow whichever modes still carry the heat, so more scattering can raise them.", "The carriers' speed along a direction is only its part that way, and the figures that name no direction are of the mean.", "Branches are counted from the lowest at each wavevector.", "The phonons' mesh has 1,683 wavevectors, and a listed mode's share of the heat is that of all its equivalent wavevectors together. The modes nearest Γ also stand for the longer waves that the mesh misses, so their shares, and those of the lowest frequencies, depend on the mesh. The four-phonon rates are sampled at random, so the lifetime and share of a mode that is scattered mostly that way can be far off.", "Tunnelling between branches is in the conductivity, and is left out of the shares of the heat and of the medians.", "The heat capacity and the diffusivity too are the vibrations' alone.", "Np is taken as one isotope, and the defects that radioactive decay leaves in a real crystal, which lower its conductivity, are left out.", "Wavevectors q are in the reciprocal axes of the conventional cell.", "The vibrations are calculated without spin–orbit coupling, which can shift them with such heavy atoms.", "We haven't tested the vibrations of any compound of Np, Pu, Am or Cm against measurement.", "The remaining notes are on the crystal's structure and ground state.", "A partly filled 5f shell has several states in r²SCAN, and a calculation can end in one that is up to 0.1 eV per atom above the lowest, with another gap and another ranking of the magnetic orders.", "The ground state's moments on neptunium are the spins alone, without the orbital moments that spin–orbit coupling brings. The real moments on neptunium, and their order, may be quite different, or they may vanish.", "r²SCAN puts the filled 5f levels of neptunium too high and the empty ones too low, so the real gap may be much wider than r²SCAN's, as it was by 1.5 to 2 eV in our tests of three dioxides.", "With spin–orbit coupling a gap in r²SCAN+rVV10 is usually too narrow, so it needn't be nearer the real one than the gap without.", "r²SCAN+rVV10 can choose the wrong magnetic order, or give one to a crystal that really has none."], "caution": "Some of these results are doubtful; see the notes after them.", "values": {"conductivity_W_per_m_K": 2.8, "conductivity_by_axis_W_per_m_K": {"a": 4.4, "b": 1.8, "c": 2.9}, "principal_conductivities_W_per_m_K": [0.99, 2.5, 4.9], "isotopically_pure_conductivity_W_per_m_K": 2.8, "conductivity_in_100_nm_grains_W_per_m_K": 2.4, "conductivity_by_axis_within_one_100_nm_grain_W_per_m_K": {"a": 4.0, "b": 1.5, "c": 2.4}, "frequency_below_which_heat_is_carried_in_100_nm_grains_cm-1": {"50%": 60, "90%": 349}, "percent_of_heat_by_the_lowest_three_branches_in_100_nm_grains": 43, "lattice_thermal_diffusivity_mm2_per_s": 1.3, "isochoric_heat_capacity_MJ_per_m3_K": 2.14, "heat_carriers": {"median_free_path_nm": 7.2, "median_speed_km_per_s": 1.8, "median_lifetime_ps": 4.5, "percent_of_heat_capacity_that_carries_half_the_heat": 5.9}, "heat_carriers_along_the_best_direction": {"median_speed_km_per_s": 1.9, "median_lifetime_ps": 3.3, "percent_of_heat_capacity_that_carries_half_the_heat": 3.8}, "heat_carriers_along_the_worst_direction": {"median_speed_km_per_s": 1.2, "median_lifetime_ps": 11, "percent_of_heat_capacity_that_carries_half_the_heat": 0.53}, "frequency_below_which_heat_is_carried_cm-1": {"50%": 49, "90%": 286}, "percent_of_heat_by_frequency_cm-1": {"0 to 100": 68, "100 to 200": 17, "200 to 300": 5, "300 to 400": 3, "400 to 500": 2, "500 to 600": 3, "over 600": 2}, "percent_of_heat_by_branch": {"1": 17, "2": 16, "3": 17, "4": 6, "5": 2, "6": 3, "7 to 21": 39}, "modes_that_carry_the_most_heat": [{"branch": 3, "at": "q = (0, 1/11, 0)", "equivalent_wavevectors": 2, "frequency_cm-1": 15, "speed_km_per_s": 3.7, "lifetime_ps": 56, "percent_of_heat": 2.4}, {"branch": 3, "at": "q = (0, 0, 1/9)", "equivalent_wavevectors": 2, "frequency_cm-1": 17, "speed_km_per_s": 3.8, "lifetime_ps": 35, "percent_of_heat": 1.5}, {"branch": 2, "at": "q = (1/17, −1/11, 8/153)", "equivalent_wavevectors": 2, "frequency_cm-1": 16, "speed_km_per_s": 2.8, "lifetime_ps": 38, "percent_of_heat": 0.9}, {"branch": 1, "at": "q = (0, 0, 1/9)", "equivalent_wavevectors": 2, "frequency_cm-1": 7, "speed_km_per_s": 2.0, "lifetime_ps": 57, "percent_of_heat": 0.6}, {"branch": 1, "at": "q = (0, 1/11, 0)", "equivalent_wavevectors": 2, "frequency_cm-1": 6, "speed_km_per_s": 1.7, "lifetime_ps": 72, "percent_of_heat": 0.6}, {"branch": 3, "at": "q = (0, 1/11, −1/9)", "equivalent_wavevectors": 2, "frequency_cm-1": 29, "speed_km_per_s": 4.0, "lifetime_ps": 13, "percent_of_heat": 0.6}, {"branch": 2, "at": "q = (1/17, 0, 8/153)", "equivalent_wavevectors": 2, "frequency_cm-1": 11, "speed_km_per_s": 1.6, "lifetime_ps": 65, "percent_of_heat": 0.5}, {"branch": 2, "at": "q = (1/17, 0, −1/17)", "equivalent_wavevectors": 2, "frequency_cm-1": 14, "speed_km_per_s": 2.1, "lifetime_ps": 37, "percent_of_heat": 0.5}], "heat_capacity_weighted_anharmonic_linewidth_percent_of_frequency": 3.5, "cubic_forces_at_classical_thermal_displacements_percent_of_harmonic": 16, "four_phonon_percent_of_heat_carrying_phonons_scattering": 20, "tunnelling_percent_of_conductivity": 7}, "structure": {"cell": {"a": 3.419, "b": 5.402, "c": 6.819, "alpha": 97.54, "beta": 104.53, "gamma": 104.48}, "sites": [["Hg", "2i", 0.3069, 0.3414, 0.5924], ["Np", "1a", 0, 0, 0], ["O", "2i", 0.107, 0.9065, 0.2782], ["O", "2i", 0.413, 0.7605, 0.9157]], "relaxed_in": "r²SCAN+rVV10", "starting_structure": "a calculated one from the Alexandria database"}, "ground_state": {"method": "r²SCAN+rVV10", "program": "dft", "energy_above_hull_meV_per_atom": 14, "magnetic_order": "antiferromagnetic"}, "notes_on_the_results": {"notes": ["The direction of the lowest principal value lies 33° from the normal to a and c.", "The conductivity would be 31% higher without four-phonon scattering, and 4% lower in the relaxation-time approximation.", "Our own correction for the longest sound waves, which phono3py's mesh samples poorly, gives 5% of the conductivity.", "The grains' walls are taken to scatter every phonon. The conductivity in grains includes 0.19 W/(m K) of tunnelling, which was calculated again with the walls' scattering added to the modes' widths. The values by axis within one grain include tunnelling.", "Tunnelling isn't calculated again for the mean values without four-phonon scattering and with one isotope of each element, but is held at 0.19 W/(m K).", "By the fitted force constants, the lowest optical mode at Γ is 39 cm⁻¹, with 47% of its kinetic energy on Np, 43% on Hg and 11% on O; and the lowest mode of the waves that double the cell, at q = (0, 1/2, 1/2), is 7 cm⁻¹, moving the atoms mostly along a, with 69% of its kinetic energy on Hg and 25% on Np. Under 40 cm⁻¹ the fit can be off by tens of cm⁻¹, and can hide a weak instability. A mode can be low because its atoms are heavy, so these shares needn't show which atom is held most loosely.", "In its harmonic spectrum, by frozen waves, a mode at Γ or on the zone's boundary is too soft, beside the calculation's noise, to be sure of its frequency or that it's real."]}, "run_times": {"this_property": ["Drawing of randomly displaced supercells: 2 s on 4 vCPUs (AMD EPYC).", "r²SCAN+rVV10 single point, 56 runs (spin-polarised): from 78 s (42 atoms, 9 k-points) to 14 min (70 atoms, 16 k-points) on 16 vCPUs, summing to 4.1 h.", "r²SCAN+rVV10 single point, 21 runs (spin-polarised): from 11 s (56 atoms, 2×2×2 k-mesh) to 18 s (70 atoms, 12 k-points) on one H100 GPU, summing to 4.9 min.", "r²SCAN+rVV10 single point, 27 runs (spin-polarised): from 3.8 min (42 atoms, 2×2×2 k-mesh) to 25 min (42 atoms, 24 k-points) on 4 vCPUs, summing to 5.6 h.", "PBEsol+U single point, 4 runs (14 atoms, spin-polarised): from 8 s (24 k-points, light settings) to 30 s (48 k-points) on 4 vCPUs, summing to 73 s.", "PBEsol+U search for the lowest filling of the orbitals, 2 runs (14 atoms, spin-polarised, light settings): 9 s (12 k-points) and 12 s (18 k-points) on 4 vCPUs (Intel Xeon 6975P-C).", "PBEsol+U relaxation, 3 runs (14 atoms, spin-polarised): from 81 s (48 k-points, 4 steps) to 5.0 min (180 k-points, 2 steps) on 4 vCPUs, summing to 11 min.", "PBEsol+U single point with band energies, 2 runs (14 atoms, 180 k-points, spin-polarised): 1.9 min (bands at 46 k-points) and 4.8 min (bands at 143 k-points) on 4 vCPUs (Intel Xeon).", "PBEsol+U DFPT permittivity and Born charges with their ground state (14 atoms, 64 k-points, 768-point k-mesh for the field's response in a reduced basis, spin-polarised): 3.7 min on 32 vCPUs (AMD EPYC).", "phono3py and FourPhonon, phonon Boltzmann transport with three-phonon scattering and randomly sampled four-phonon processes, after a fit of force constants to given forces (7 atoms, 1,683 three-phonon q-points): 8.3 min on 16 vCPUs (AMD EPYC).", "Together these used 94 vCPU-hours and 4.9 min of an H100."]}}